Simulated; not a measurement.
{"material": "amorphous Nb₆₄Ge₂₈Ta₈ oxide", "family": "optical oxide films and glasses", "design": {"base": "Nb", "second": "Ta", "second_percent": 8, "third": "Ge", "third_percent": 28, "fourth": null, "fourth_percent": 0}, "nominal_atomic_percent": {"Ge": 8.33, "Nb": 19.05, "O": 70.24, "Ta": 2.38}, "method": "The learned potential PET-MAD-S 1.6 cooled 6 melts of about 102 atoms (starting temperature 3100 to 3600 K) at 69 to 79 K/ps, with its pressure corrected to DFT's, to 45% of their starting temperature, and then to 300 K in a few ps. r²SCAN+rVV10 then relaxed each glass's atoms and volume at 0 K. Springs kept the hot anions from pairing. So fast a quench leaves more disorder than a real glass has, and the composition may really crystallise or unmix. VASP then calculated the cells in r²SCAN+rVV10 at one k-point, without spin. A cell counts as relaxed if no force is over 0.15 eV/Å. A learned potential proposes how the ions follow a strain or a field, and directions in which it slides are pinned. That can leave one cell's modulus a fifth too high. The moduli are Voigt's averages, an upper bound. Neighbours are counted within 1.32 times the cation's usual distance to its three nearest anions, and their means are over the cations. The mean bond length averages each kind of bond's median. The formation energy is from the elements' crystals and molecules, whose runs had their own cutoff and k-meshes, with no correction. The electrons' responses are plain r²SCAN's. The spectrum is VASP's, of independent electrons on a 2×2×2 mesh, with the empty bands raised by HSE06's shift. Tauc's line is fitted where α is 30,000 to 200,000 per cm, and no gap is given where it ends well below the cells' lowest transitions. The index is at 633 nm, from ε∞ in a finite field, with that spectrum's dispersion.", "check_against_measurements": {"summary": "Against measurements on dense films and bulk glasses of oxides and oxynitrides, this method's mean error, and its root-mean-square error in a change, were: density 1% low and 5% (45 cases); Young's modulus 18% low and 21% (29 cases); index 1% high and 3% (34 cases); dielectric constant κ 3% low and 37% (76 cases); Tauc gap 13% low and 23% (31 cases, and 1 with no value). Over amorphous materials of all sorts, they were 1% high and 2% for 50 bond lengths, and 1% high and 13% for 53 coordination numbers. No formation energy or thermal conductivity was compared.", "properties": {"density": {"bar": "met", "least_change_taken_as_resolved": "12%"}, "Young's modulus": {"bar": "missed, with an error in a change of 21% (23% among films), against a bar of 11% and 64% for predicting no change", "least_change_taken_as_resolved": "26%"}, "refractive index": {"bar": "missed, with an error in a change of 4.1% among films, against a bar of 3.5% and 19% for predicting no change", "least_change_taken_as_resolved": "7%"}, "dielectric constant κ": {"bar": "missed, with an error in a change of 37% (45% among films), against a bar of 15% and 90% for predicting no change", "least_change_taken_as_resolved": "57%"}, "Tauc gap": {"bar": "missed, with an error in a change of 23%, against a bar of 9% and 39% for predicting no change", "least_change_taken_as_resolved": "26%"}, "mean bond length": {"bar": "missed, with an error in a change of 2.7% among films, against a bar of 2% and 22% for predicting no change", "least_change_taken_as_resolved": "4%"}, "mean coordination number": {"bar": "missed, with an error in a change of 13% (15% among films), against a bar of 10% and 69% for predicting no change", "least_change_taken_as_resolved": "17%"}}}, "density_g_per_cm3": {"mean": 4.261, "standard_error": 0.098, "cells": 4}, "youngs_modulus_gpa": {"mean": 57.785, "standard_error": 1.453, "cells": 3}, "refractive_index": {"mean": 1.997, "standard_error": 0.021, "cells": 4}, "static_dielectric_constant": {"mean": 16.763, "standard_error": 0.523, "cells": 4}, "tauc_gap_ev": {"mean": 4.266, "standard_error": 0.042, "cells": 4}, "mean_coordination": {"mean": 5.131, "standard_error": 0.056, "cells": 4}, "mean_bond_length_angstrom": {"mean": 1.902, "standard_error": 0.003, "cells": 4}, "formation_energy_ev_per_atom": {"mean": -2.567, "standard_error": 0.015, "cells": 4}, "reuss_lower_bound_on_youngs_modulus_gpa": 52.876, "neighbours": {"Ge": {"O": {"number": 4.059, "median_distance_angstrom": 1.753}}, "Nb": {"O": {"number": 5.526, "median_distance_angstrom": 1.941}}, "O": {"Ge": {"number": 0.479, "median_distance_angstrom": 1.753}, "Nb": {"number": 1.497, "median_distance_angstrom": 1.941}, "Ta": {"number": 0.198, "median_distance_angstrom": 1.96}}, "Ta": {"O": {"number": 5.7, "median_distance_angstrom": 1.96}}}, "spectrum": {"note": "Near and below the gap it includes the defect states that so fast a quench leaves.", "photon_energy_ev": [3.3, 3.8, 4.3, 4.8, 5.3, 5.8, 6.3, 6.8, 7.3], "epsilon_2": [0.0, 0.0, 0.032, 0.717, 2.46, 4.257, 4.957, 4.593, 4.214]}, "notes_on_the_results": {"remarks": ["2 of the 6 melts ended with a void, as over 6% of their volume lies over 2.5 Å from any atom, and are left out.", "Cell 4 gave no elastic constants. They came out unstable, which this method's noise can cause.", "HSE06's highest filled and lowest empty levels at Γ, which may be a defect's, lie 4.41, 4.27, 4.19, 4.41 eV apart in the cells. It puts the six levels on each side of the gap 1.08 eV further apart, on average, than r²SCAN does.", "Tauc's line is fitted to the cells' mean r²SCAN spectrum of independent electrons, raised by that much, where α is 30,000 to 200,000 cm⁻¹. α first reaches 10,000 cm⁻¹ at 4.45 eV and 100,000 cm⁻¹ at 4.95 eV.", "The cells' own indices are 1.973, 1.970, 1.988, 2.057, and those cells' mean density is 4.261 g/cm³."]}, "run_times": ["melt and quench on the learned potential PET-MAD-S 1.6 (with VASP's single points, to correct its pressure), 6 runs (101 to 104 atoms): 5,545 to 14,812 s each on 4 vCPUs (AMD EPYC, Intel Xeon).", "r²SCAN+rVV10 relaxation in VASP, 6 runs (101 to 104 atoms): 1,491 to 3,168 s each on 16 vCPUs (AMD EPYC, Intel Xeon).", "r²SCAN response to a field in VASP, 4 runs (101 to 104 atoms): 1,711 to 5,230 s each on 16 vCPUs (AMD EPYC, Intel Xeon).", "r²SCAN+rVV10 force constants in VASP, 4 runs (101 to 104 atoms): 1,587 to 2,205 s each on 16 vCPUs (AMD EPYC, Intel Xeon).", "r²SCAN+rVV10 elastic constants in VASP, 5 runs (101 to 104 atoms): 2,688 to 3,947 s each on 16 vCPUs (AMD EPYC, Intel Xeon).", "HSE06 levels in VASP, 4 runs (101 to 104 atoms): 321 to 429 s each on 16 vCPUs (AMD EPYC).", "r²SCAN optical spectrum in VASP, 4 runs (101 to 104 atoms): 1,125 to 1,448 s each on 16 vCPUs (AMD EPYC, Intel Xeon).", "r²SCAN response to a field in VASP (again, by damped steps, as the Born charges had missed their sum rule), 2 runs (101 to 104 atoms): 4,523 to 7,034 s each on 16 vCPUs (AMD EPYC, Intel Xeon).", "r²SCAN+rVV10 elastic constants in VASP, with no result: 2,389 s on 16 vCPUs (AMD EPYC)."]}